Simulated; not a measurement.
{"formula": "NiCl2·2H2O", "space_group": "C2/m", "property": "magnetic ground state among collinear orders", "method": {"name": "r²SCAN+U+rVV10 (U = 2.4 eV on Ni)", "program": "dft", "known_error": "On oxides and halides with a U in our tests, it told rightly whether a magnet has a net moment or is an antiferromagnet in 158 of 184, missed measured ordered moments by 0.3 μB on average, and gave an order to 10 of 11 that really have none. Its competing phases and elements may have used any of our builds. Put on one zero, their energies agreed within 0.13 meV per atom in nine of ten, but about one magnetic run in fifty ended in another state."}, "notes": ["The moments are spins alone, and a site's is that within a sphere whose radius is about 0.4 of its atom's shortest bond.", "In our tests on oxides of divalent Mn or Ni, the gap in r²SCAN with a U was mostly too narrow, by up to 1.8 eV."], "caution": "Some of these results are doubtful; see the notes after them.", "structure": {"cell": {"a": 7.004, "b": 8.559, "c": 3.481, "beta": 97.37}, "sites": [["Ni", "2a", 0, 0, 0], ["O", "4g", 0, 0.2362, 0], ["H", "8j", 0.0871, 0.3028, 0.1674], ["Cl", "4i", 0.241, 0, 0.5527]], "relaxed_in": "r²SCAN+U+rVV10 (U = 2.4 eV on Ni)", "starting_structure": "a calculated one from the Open Quantum Materials Database"}, "values": {"magnetic_order": "antiferromagnetic", "kind_of_order_is_decided_in_this_method": true, "net_moment_μB_per_formula_unit": 0.0, "site_moments_μB": {"Ni": [1.68, -1.68], "Cl": [0.08, -0.08]}, "list_of_orders": [{"order": "the ground state's order (spins opposed in none of the Ni–Ni pairs at 3.48 Å, all at 5.53 Å and all at 6.29 Å)", "energy_meV_per_magnetic_atom": -2.3}, {"order": "spins opposed in none of the Ni–Ni pairs at 3.48 Å, half at 5.53 Å and half at 6.29 Å", "energy_meV_per_magnetic_atom": -1.8}, {"order": "spins opposed in half of the Ni–Ni pairs at 3.48 Å, half at 5.53 Å and all at 6.29 Å", "energy_meV_per_magnetic_atom": -1.0}, {"order": "parallel spins", "energy_meV_per_magnetic_atom": 0}, {"order": "spins opposed in all of the Ni–Ni pairs at 3.48 Å, none at 5.53 Å and all at 6.29 Å", "energy_meV_per_magnetic_atom": 3.6}]}, "ground_state": {"method": "r²SCAN+U+rVV10", "program": "dft", "energy_above_hull_meV_per_atom": 3}, "notes_on_the_results": {"notes": ["By their coarse meshes of k-points, the list's energies can be several meV off.", "Spins are parallel out to 3.48 Å, and opposed in all of the Ni–Ni pairs at 5.53 Å and in all at 6.29 Å. The spins form alternating (010) layers, 4.3 Å apart.", "This is the lowest state found from nine collinear starts. The list's distances and energies, per Ni, are from rougher runs with fewer k-points, on the structure relaxed from parallel spins. With the full k-points, and relaxed only where that promised a gain, this state lies 2.3 meV per Ni below parallel spins. Relaxing this order promised next to no gain, so its structure is the one to which the parallel start relaxed. The list leaves out further states, from +1.1 up."]}}